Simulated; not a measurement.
{"formula": "PrSbTe", "space_group": "P4/nmm", "property": "plasma frequency and Fermi velocity", "method": {"name": "r²SCAN+rVV10", "program": "Our DFT code and BoltzTraP2 26.3.1", "known_error": "In our tests on 28 metals, its plasma frequencies missed the measured ones by 13% in the median and were mostly too high, most of all in the magnets Fe and FeSn, at 1.7 and 2.6 times the measured."}, "notes": ["The remaining notes are on the crystal's structure and ground state.", "Pr is calculated as trivalent, with its 4f electrons held in the core, so their moment and levels are left out. Its PAW file is pslibrary's, regenerated with an added f projector that was set by agreement with VASP.", "The ground state's values with spin–orbit coupling are our DFT code's without it, plus the changes that VASP finds in r²SCAN, since our DFT code can't add it with our PAW files that hold 4f electrons in the core."], "caution": "Some of these results are doubtful; see the notes after them.", "values": {"plasma_frequency_eV": null, "rms_fermi_velocity_1e5_m_per_s": null, "resistivity_times_mean_free_path_1e-16_ohm_m2": null}, "structure": {"origin_choice": 2, "cell": {"a": 4.341, "c": 9.627}, "sites": [["Pr", "2c", 0.25, 0.25, 0.2758], ["Sb", "2a", 0.75, 0.25, 0], ["Te", "2c", 0.25, 0.25, 0.6233]], "relaxed_in": "r²SCAN+rVV10", "starting_structure": "a calculated one from the Materials Project"}, "ground_state": {"method": "r²SCAN+rVV10", "program": "our DFT code", "energy_above_hull_meV_per_atom": 0, "magnetic_order_without_4f_moments": "none"}, "notes_on_the_results": {"notes": ["The sums over the Fermi surface are at 300 K, without spin–orbit coupling. The plasma frequency is Drude's, unscreened. All electrons are taken to have one mean free path λ, which isn't calculated. Correlations that make electrons heavier are left out. The figures below failed a check, so they are only a guide, and aren't given as values.", "The plasma frequency is 4.48 eV in the ab plane and 1.07 along c, with a root mean square of 3.71. The root-mean-square velocity is 8.04 × 10⁵ m/s. On their own k-mesh, these sums have 0.25 states per eV and atom at the Fermi level.", "The resistivity times λ is 29.5 × 10⁻¹⁶ Ω m² in the ab plane and 130 along c, with a harmonic mean of 39.8.", "These figures aren't settled: between the two densest k-meshes that were used, the lowest, the middle and the highest plasma frequency differ by 0.00, 0.47 and 0.47 eV, and their root mean square by 10%.", "These figures fail our check of the slopes at some points, where the interpolated ones are about 14% too shallow."]}, "run_times": {"this_property": ["Our DFT code, r²SCAN+rVV10 single point with band energies, 2 runs (6 atoms, 128 k-points): 7 s (bands at 50 k-points) and 11 s (bands at 126 k-points) on 4 vCPUs (AMD EPYC).", "Our DFT code, r²SCAN+rVV10 single point with band energies, 16 runs (6 atoms, 128 k-points): from 9 s (bands at 288 k-points) to 51 s (bands at 2,691 k-points) on 16 vCPUs (AMD EPYC), summing to 6.2 min.", "BoltzTraP2, band interpolation and Boltzmann transport, 5 runs (6 atoms, 5 bands): from 5 s (50 irreducible k-points) to 26 s (1,792 irreducible k-points) on 4 vCPUs (AMD EPYC), summing to 63 s.", "BoltzTraP2, band interpolation and Boltzmann transport, 2 runs (6 atoms, 5 bands): 2.2 min (4,840 irreducible k-points) and 17 min (13,454 irreducible k-points) on 32 vCPUs (AMD EPYC).", "Together these used 12 vCPU-hours."]}}